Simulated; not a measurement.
{"formula": "Cs2Ca(CO3)2", "space_group": "R-3m", "property": "refractive index and optical absorption", "method": {"name": "r²SCAN by independent particles, moved to HSE06's gap, without excitons, local fields, phonons or spin–orbit coupling", "program": "dft", "known_error": "In our tests on 54 crystals with direct gaps over 1.2 eV, it missed the refractive index measured below the gap by 3% on average, while Abbe numbers were about a quarter too high, and absorption near the edge was often only half the measured."}, "notes": ["Local fields, which are strong in a molecule or a molecular ion, would lower the index most along its bonds, and can halve the birefringence, though they hardly changed a carbonate's.", "The onsets share the error of HSE06's gap. In our tests on 19 crystals other than halides to which it gave over 6 eV, HSE06 missed the measured gap, mostly an edge of absorption, by 0.65 eV on average, and was usually too narrow.", "Coordinates of k are in the reciprocal axes of the conventional cell.", "The remaining notes are on the crystal's structure and ground state.", "The gap in r²SCAN is typically 20 to 30% too narrow, by our tests."], "values": {"refractive_index_at_long_wavelengths": 1.63, "electronic_permittivity": 2.67, "refractive_index_at_589_nm": 1.65, "refractive_index_at_589_nm_by_polarisation": {"across c": 1.7, "along c": 1.55}, "birefringence_at_long_wavelengths": 0.135, "birefringence_at_589_nm": 0.143, "abbe_number": 62, "onset_of_direct_absorption_at_1_per_μm_eV": 7.15, "onset_above_band_gap_eV": 0.91, "onset_of_direct_absorption_at_10_per_μm_eV": 7.93, "direct_absorption_at_589_nm_per_μm": 0, "efficiency_of_an_ideal_solar_cell_0.5_μm_thick_by_direct_absorption_percent": 0.0}, "structure": {"cell": {"a": 5.618, "c": 19.908}, "sites": [["Cs", "6c", 0, 0, 0.214], ["Ca", "3a", 0, 0, 0], ["C", "6c", 0, 0, 0.3987], ["O", "18h", 0.1327, 0.8673, 0.6007]], "relaxed_in": "r²SCAN", "starting_structure": "a calculated one, made by putting other elements into a structure from the Materials Project or the Crystallography Open Database and relaxing it with the learned potential PET-OMat"}, "ground_state": {"method": "r²SCAN", "program": "dft", "energy_above_hull_meV_per_atom": 0, "magnetic_order": "none"}, "notes_on_the_results": {"notes": ["Every transition is moved up by 1.22 eV, which makes the least direct gap 6.24 eV, as in HSE06. That is also its band gap.", "The transition across r²SCAN's least direct gap, at a point near k = (0, 0, 0.9), is forbidden or nearly so: its Kane energy 2|p|²/m is under 0.01 eV. The first transition at that point whose mean Kane energy is 1 eV or more lies 1.73 eV higher.", "Direct absorption that is under 1 per μm, but can still matter in a thick piece, begins at the least direct gap of 6.24 eV.", "Some polarisation reaches 1 per μm at 7.11 eV, and at 7.66 eV all of them do, a spread of 0.56 eV. By axis, it is first reached at 7.11 eV across c and 7.66 eV along c.", "Up to 13 eV, the mean ε₂, smoothed by 0.1 eV, has peaks of 4.3 at 8.6 eV, 2.8 at 10.4 eV and 1.7 at 12.6 eV."]}, "run_times": {"this_property": ["HSE06 single point with band energies (11 atoms, 36 k-points, bands at 3 k-points): 12 s on 16 vCPUs (Intel Xeon).", "r²SCAN single point with independent-particle optics (11 atoms, 108 k-points, 79 bands, k·p interpolation between the k-points): 25 s on 4 vCPUs (Intel Xeon).", "r²SCAN single point with independent-particle optics (11 atoms, 108 k-points, 1 k-point for the optics, 28 empty bands): 10 s on 4 vCPUs (Intel Xeon).", "Together these used 5.5 vCPU-minutes."]}}